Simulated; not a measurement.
{"material": "amorphous SiO₂/largely crystalline HfO₂ with an oxide layer of 75% Al and 25% Ho", "family": "dipole layers between amorphous silica and largely crystalline hafnia", "design": {"dopant": "Al", "codopant": "Ho", "share": 25}, "added_cations_1e14_per_cm2": {"Al": 5.44, "Ho": 1.81}, "method": "Learned potentials made this structure. NEP89 quenched the two films, and PET-MAD relaxed them, and then, with every mass set to 25 u, melted the middle of the stack at 5000 K, held it at 3200 K for 4.5 ps, cooled it to 1400 K in 9 ps and then to 100 K, and relaxed it. r²SCAN in our DFT code at 500 eV (PAW, Γ point, dipole correction) then relaxed it for up to 12 steps, towards 0.12 eV/Å. Atoms tagged 0 stayed where the potentials put them, and those tagged 2 moved as one body. The undoped stacks' and crystalline oxides' values were calculated beforehand in our DFT code, with the same PAW files. A threshold shift is the vacuum step of a blank, which is the same stack with a layer of HfO₂, less this stack's. The learned potential is poor for open 4f shells, so it melted Y in place of Ho, and only the DFT relaxation tells the two apart. There Ho is trivalent, with its 4f electrons held in the core, so their levels are left out of the gap.", "check_against_measurements": "This method missed its check: for six elements, differences between mean shifts were 0.32 V off, where 0.25 was allowed and predicting no change gives 0.44. That supports a large change's direction, and not its size. The other quantities are unchecked. Measured with Al alone, in other stacks: +40 mV for each 10¹⁴/cm² (Suarez-Segovia et al., IEEE Electron Device Letters), and +0.12 V for 0.56 nm of its oxide (Zheng et al., IEEE Transactions on Electron Devices, 2022). No measured shift was compared for Ho.", "limits": "There is no silicon channel, gate metal or fixed charge, and the layer was put at the interface by hand. The potentials have no explicit long-range electrostatics. PET-MAD's energies favour large dipoles more than r²SCAN's do, so it probably exaggerates differences between layers. The slab's free faces can set its gap. The melt's height is fixed by an assumed volume for each oxide, which the added thickness mostly repeats.", "note": "This is one small glass. Its step scatters from glass to glass by 0.6 to 1.2 V, depending on the layer, so only the mean of many is a prediction. A state's shares are as our DFT code divides it among the atoms, and another division would give other shares.", "caution": "Some of these results are doubtful; see the notes after them.", "zero_of_the_shifts": "The blank only adds HfO₂ to HfO₂, which should shift nothing, yet its vacuum step lies 0.26 ± 0.05 V from that of the stack with no layer, for an unknown cause. So the zero of these shifts is unsure by about that much, and those from the blank were mostly more negative than the measured ones.", "threshold_shift_of_all_cells_V": {"mean": 0.084, "standard_error": 0.072, "cells": 127, "mean_from_the_stack_with_no_layer": 0.348}, "r2SCAN": {"vacuum_step_hafnia_less_silica_eV": -1.958, "slab_gap_eV": 3.851, "highest_filled_state_shares": {"Si": 0.03, "O": 0.96, "Hf": 0.0, "Ho": 0.02, "Al": 0.0}, "lowest_empty_state_shares": {"Si": 0.01, "O": 0.43, "Hf": 0.55, "Ho": 0.01, "Al": 0.01}, "threshold_shift_V": 0.54, "largest_force_left_eV_per_angstrom": 0.077, "dopants": {"Al": {"effective_coordination_number": 4.07, "oxygen_bond_angstrom": 1.779, "share_of_its_oxygens_on_Si": 0.45, "share_of_its_oxygens_on_Hf": 0.5}, "Ho": {"effective_coordination_number": 3.78, "oxygen_bond_angstrom": 2.147, "share_of_its_oxygens_on_Si": 0.33, "share_of_its_oxygens_on_Hf": 0.44}}, "Si_O_Si_bridges": 40, "oxygens_on_one_Si": 16, "O_O_bonds": 0}, "structure_from_the_learned_potentials": {"cell_angstrom": [10.5, 10.5, 29.0], "elements": "Si O O Si Si Si Si O O Si Si O Si O O O O O O Si O O Si O O O O Si O Si O Si O O O O O O Si O O O Si O Si O Si Si O Si O Si Si O O Si O O O O O O O Si O Si O O O O O O O O O Hf Hf Hf O O O Hf O Hf O Hf O Hf Hf Hf O O O Hf O O Hf Hf O O Hf Hf O O O Hf O O Hf O O Hf O O O O O Hf Hf O O Hf O O Hf O O Hf Hf O O O O O O O O O O O Hf O O O Ho O O Al Al O O Ho O Al O O O Al Al O O O O Al", "tags": "00011000001101010111011001100101111101110100111110001101111001001010101012121222221222212211211211212121112211121121212211221222211121121121112211111111111111111111", "positions_angstrom": [[0.76, 0.581, 6.091], [4.452, 4.374, 8.256], [8.65, 3.185, 6.98], [3.443, 3.334, 12.488], [9.472, 4.436, 10.808], [4.683, 7.5, 6.79], [5.706, 1.906, 6.183], [0.191, 9.733, 6.797], [2.17, 0.05, 5.438], [8.631, 1.666, 6.39], [7.272, 6.337, 10.944], [2.892, 5.84, 9.752], [9.533, 9.768, 7.94], [3.528, 8.223, 15.435], [4.379, 6.017, 6.177], [9.85, 3.076, 11.559], [1.183, 1.844, 7.016], [0.11, 4.502, 15.146], [2.404, 9.432, 13.56], [2.99, 8.256, 16.902], [5.341, 3.475, 5.918], [5.612, 10.103, 9.534], [7.513, 3.723, 16.418], [3.704, 10.429, 7.693], [3.813, 7.754, 8.146], [4.016, 10.147, 11.641], [10.364, 5.735, 11.338], [9.352, 4.511, 7.583], [2.787, 3.875, 6.28], [5.461, 6.793, 13.529], [4.206, 8.718, 5.8], [2.762, 7.92, 13.996], [10.202, 9.756, 9.407], [7.783, 5.077, 15.689], [1.621, 6.8, 14.271], [4.511, 7.896, 10.542], [7.197, 1.58, 5.64], [8.403, 7.462, 11.215], [3.291, 4.287, 9.45], [7.902, 4.85, 11.05], [8.646, 0.603, 7.633], [3.766, 3.713, 10.918], [1.56, 3.396, 7.227], [2.054, 3.38, 8.772], [3.293, 7.394, 9.604], [4.658, 3.138, 13.562], [9.776, 7.123, 11.999], [2.97, 0.737, 11.049], [6.274, 7.987, 14.267], [7.62, 7.162, 7.939], [9.89, 1.242, 5.397], [4.726, 0.668, 8.723], [5.229, 9.294, 10.903], [2.24, 4.209, 13.007], [8.622, 8.436, 7.936], [0.833, 9.228, 10.43], [6.931, 6.709, 9.37], [3.699, 1.378, 9.771], [2.942, 1.686, 12.395], [9.582, 4.357, 9.18], [0.354, 4.46, 6.948], [0.214, 8.443, 11.689], [4.675, 0.869, 5.463], [4.265, 4.461, 6.632], [8.117, 10.17, 14.203], [3.661, 10.243, 6.068], [1.971, 8.305, 9.787], [8.454, 5.859, 7.354], [5.229, 5.616, 14.619], [5.608, 1.663, 7.8], [7.331, 2.131, 12.922], [6.298, 7.531, 7.052], [2.724, 4.496, 15.681], [6.547, 1.628, 23.6], [7.609, 1.733, 19.192], [5.109, 1.627, 22.075], [5.916, 1.672, 18.096], [10.364, 5.122, 22.07], [6.221, 10.376, 21.788], [8.992, 5.121, 23.539], [3.695, 6.882, 21.595], [10.359, 1.626, 22.072], [10.014, 5.113, 19.954], [5.106, 8.628, 22.08], [3.693, 10.38, 21.592], [7.694, 10.375, 23.172], [8.953, 3.366, 21.587], [3.237, 6.452, 19.239], [7.697, 6.874, 23.173], [7.697, 3.371, 23.17], [2.507, 1.305, 19.269], [9.629, 6.92, 17.883], [3.735, 8.632, 23.552], [2.582, 1.293, 17.015], [4.816, 5.125, 19.968], [8.947, 6.876, 21.588], [3.349, 9.919, 19.539], [8.821, 0.081, 19.496], [1.295, 8.627, 23.6], [7.64, 8.867, 19.565], [2.444, 6.876, 23.177], [9.002, 3.459, 19.507], [6.23, 3.375, 21.779], [10.043, 1.725, 19.992], [8.904, 3.246, 17.2], [3.335, 3.143, 19.539], [0.98, 3.374, 21.78], [6.552, 5.122, 23.6], [8.954, 10.36, 15.997], [5.028, 8.855, 20.021], [1.915, 7.136, 17.392], [2.446, 3.374, 23.174], [9.999, 8.697, 16.068], [3.043, 1.141, 15.18], [0.973, 6.876, 21.786], [2.192, 8.326, 19.637], [0.971, 10.377, 21.786], [8.541, 6.811, 19.517], [2.442, 10.378, 23.176], [8.987, 8.626, 23.543], [7.552, 4.951, 19.573], [6.12, 8.83, 18.286], [3.737, 1.627, 23.549], [3.702, 3.373, 21.591], [4.538, 4.432, 16.003], [6.222, 6.877, 21.789], [1.3, 5.124, 23.6], [10.358, 8.627, 22.072], [5.113, 5.124, 22.076], [2.254, 4.795, 19.343], [4.21, 8.03, 17.921], [10.065, 8.624, 19.911], [8.943, 10.377, 21.586], [7.261, 10.357, 17.293], [5.054, 1.945, 19.883], [6.547, 8.626, 23.603], [5.331, 0.357, 13.962], [6.759, 6.908, 18.271], [1.294, 1.63, 23.601], [4.718, 0.047, 17.994], [0.397, 8.488, 18.072], [9.765, 1.579, 15.16], [3.741, 5.125, 23.545], [8.987, 1.621, 23.545], [9.489, 6.471, 15.506], [6.127, 6.341, 12.099], [1.087, 2.452, 17.103], [6.02, 5.309, 18.645], [1.664, 5.028, 14.417], [4.059, 2.698, 17.548], [9.432, 6.968, 13.533], [9.218, 1.554, 12.908], [2.227, 9.685, 17.366], [3.52, 0.29, 13.744], [9.988, 10.384, 17.911], [3.956, 7.304, 13.095], [1.492, 0.157, 10.892], [6.002, 2.052, 13.959], [10.35, 3.013, 16.06], [6.464, 9.327, 11.873], [6.376, 3.83, 17.63], [4.465, 5.562, 17.63], [6.572, 2.548, 15.66], [6.587, 9.555, 13.594]]}, "structure_after_r2SCAN": {"cell_angstrom": [10.5, 10.5, 29.0], "elements": "Si O O Si Si Si Si O O Si Si O Si O O O O O O Si O O Si O O O O Si O Si O Si O O O O O O Si O O O Si O Si O Si Si O Si O Si Si O O Si O O O O O O O Si O Si O O O O O O O O O Hf Hf Hf O O O Hf O Hf O Hf O Hf Hf Hf O O O Hf O O Hf Hf O O Hf Hf O O O Hf O O Hf O O Hf O O O O O Hf Hf O O Hf O O Hf O O Hf Hf O O O O O O O O O O O Hf O O O Ho O O Al Al O O Ho O Al O O O Al Al O O O O Al", "tags": "00011000001101010111011001100101111101110100111110001101111001001010101012121222221222212211211211212121112211121121212211221222211121121121112211111111111111111111", "positions_angstrom": [[0.76, 0.581, 6.091], [4.452, 4.374, 8.256], [8.65, 3.185, 6.98], [3.508, 3.443, 12.431], [9.544, 4.544, 10.798], [4.683, 7.5, 6.79], [5.706, 1.906, 6.183], [0.191, 9.733, 6.797], [2.17, 0.05, 5.438], [8.631, 1.666, 6.39], [7.346, 6.446, 10.94], [2.866, 5.877, 9.734], [9.533, 9.768, 7.94], [3.641, 8.397, 15.394], [4.379, 6.017, 6.177], [9.971, 3.213, 11.572], [1.183, 1.844, 7.016], [0.251, 4.704, 15.078], [2.499, 9.594, 13.555], [3.143, 8.525, 16.865], [5.341, 3.475, 5.918], [5.619, 10.106, 9.516], [7.672, 4.042, 16.314], [3.704, 10.429, 7.693], [3.813, 7.754, 8.146], [4.053, 10.23, 11.64], [10.436, 5.861, 11.279], [9.352, 4.511, 7.583], [2.787, 3.875, 6.28], [5.57, 6.979, 13.523], [4.206, 8.718, 5.8], [2.847, 8.082, 13.979], [10.224, 9.808, 9.398], [8.025, 5.433, 15.701], [1.681, 6.977, 14.256], [4.498, 7.94, 10.558], [7.197, 1.58, 5.64], [8.48, 7.584, 11.134], [3.278, 4.327, 9.419], [7.992, 4.973, 11.099], [8.646, 0.603, 7.633], [3.811, 3.773, 10.862], [1.56, 3.396, 7.227], [2.054, 3.38, 8.772], [3.291, 7.43, 9.604], [4.757, 3.307, 13.451], [9.834, 7.239, 11.948], [3.005, 0.814, 11.042], [6.312, 8.215, 14.26], [7.62, 7.162, 7.939], [9.89, 1.242, 5.397], [4.726, 0.668, 8.723], [5.238, 9.334, 10.898], [2.314, 4.33, 12.951], [8.622, 8.436, 7.936], [0.87, 9.319, 10.416], [6.946, 6.738, 9.377], [3.722, 1.423, 9.751], [3.01, 1.791, 12.372], [9.582, 4.357, 9.18], [0.354, 4.46, 6.948], [0.28, 8.556, 11.697], [4.675, 0.869, 5.463], [4.265, 4.461, 6.632], [8.217, 10.355, 14.145], [3.661, 10.243, 6.068], [1.996, 8.382, 9.776], [8.454, 5.859, 7.354], [5.442, 5.777, 14.594], [5.608, 1.663, 7.8], [7.445, 2.28, 12.82], [6.298, 7.531, 7.052], [2.879, 4.736, 15.608], [6.727, 1.96, 23.523], [7.784, 2.04, 19.135], [5.288, 1.959, 21.997], [6.107, 1.978, 18.024], [10.544, 5.454, 21.993], [6.401, 10.708, 21.71], [9.171, 5.453, 23.461], [3.875, 7.214, 21.517], [10.539, 1.958, 21.994], [10.18, 5.43, 19.873], [5.286, 8.96, 22.002], [3.873, 10.712, 21.514], [7.874, 10.707, 23.095], [9.133, 3.699, 21.509], [3.425, 6.78, 19.211], [7.877, 7.206, 23.095], [7.877, 3.704, 23.093], [2.689, 1.635, 19.206], [9.781, 7.238, 17.819], [3.915, 8.964, 23.475], [2.74, 1.57, 16.945], [5.018, 5.461, 19.902], [9.127, 7.209, 21.51], [3.525, 10.243, 19.471], [9.006, 0.4, 19.418], [1.475, 8.959, 23.522], [7.811, 9.193, 19.491], [2.624, 7.209, 23.099], [9.184, 3.772, 19.422], [6.41, 3.707, 21.702], [10.223, 2.043, 19.909], [9.034, 3.47, 17.089], [3.52, 3.468, 19.457], [1.16, 3.706, 21.702], [6.732, 5.455, 23.522], [9.108, 10.592, 15.904], [5.207, 9.182, 19.954], [2.068, 7.422, 17.379], [2.626, 3.706, 23.096], [10.19, 8.956, 15.978], [3.159, 1.339, 15.117], [1.153, 7.208, 21.709], [2.38, 8.655, 19.603], [1.151, 10.71, 21.708], [8.698, 7.116, 19.441], [2.622, 10.71, 23.099], [9.167, 8.958, 23.465], [7.728, 5.251, 19.464], [6.292, 9.142, 18.218], [3.917, 1.959, 23.471], [3.882, 3.705, 21.513], [4.682, 4.674, 15.989], [6.402, 7.209, 21.711], [1.48, 5.456, 23.522], [10.538, 8.959, 21.995], [5.293, 5.456, 21.998], [2.443, 5.125, 19.324], [4.377, 8.345, 17.869], [10.245, 8.962, 19.84], [9.123, 10.709, 21.508], [7.422, 10.672, 17.208], [5.239, 2.279, 19.806], [6.727, 8.958, 23.525], [5.446, 0.574, 13.906], [6.91, 7.224, 18.222], [1.474, 1.962, 23.523], [4.891, 0.366, 17.931], [0.553, 8.794, 18.005], [9.893, 1.795, 15.041], [3.92, 5.457, 23.467], [9.167, 1.953, 23.468], [9.78, 6.716, 15.44], [6.223, 6.514, 12.103], [1.217, 2.689, 17.011], [6.193, 5.617, 18.551], [1.796, 5.194, 14.346], [4.227, 2.98, 17.455], [9.466, 7.103, 13.477], [9.318, 1.674, 12.834], [2.395, 9.969, 17.298], [3.632, 0.451, 13.703], [10.14, 10.675, 17.81], [4.027, 7.403, 13.107], [1.521, 0.25, 10.885], [6.122, 2.279, 13.86], [10.474, 3.216, 15.961], [6.487, 9.408, 11.85], [6.536, 4.13, 17.537], [4.616, 5.853, 17.579], [6.702, 2.908, 15.523], [6.673, 9.75, 13.542]]}, "notes_on_the_results": {"known_limit": "Where our DFT code holds a lanthanide's 4f shell in the core, it uses pslibrary's PAW files with an added f projector. That projector was set by agreement with VASP, so a repeat in VASP isn't wholly independent. "}, "run_times": ["melt and quench of 2 cells with the learned potential PET-MAD, 64 runs (164 atoms): 3,241 to 6,886 s each on 4 vCPUs (AMD EPYC, Intel Xeon).", "r²SCAN relaxation in our DFT code, 128 runs (164 atoms): 120 to 968 s each on 16 vCPUs (AMD EPYC, Intel Xeon).", "HSE06 single point in our DFT code, 4 runs (164 atoms): 566 to 756 s each on 16 vCPUs (AMD EPYC, Intel Xeon)."]}